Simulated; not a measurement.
{"formula": "FeNi5Zn4", "space_group": "P4/mmm", "property": "electric field gradients and quadrupole couplings", "method": {"name": "r²SCAN", "program": "our DFT code", "known_error": "In our tests on 74 crystals, none a known magnet or with a U, 83 quadrupole couplings lay typically 10% from the measured ones, but small ones can be far off, and in four salts with nearly degenerate d orbitals Fe's Mössbauer splittings were mostly 1.6 to 3 times too large."}, "notes": ["The gradients are for atoms at rest. Vzz is the tensor's principal value of largest size. A coupling is the size of eQVzz/h, for the isotope's tabulated quadrupole moment Q (Stone, IAEA, INDC(NDS)-0833, 2021). A site's number counts its element's sites in the structure's order.", "The gradients are those of the magnetic state, whose order, uneven filling of the orbitals or slight distortion can give a site a gradient or an asymmetry that the structure's symmetry forbids. Where it makes a site's atoms differ, the largest is given. An NQR line leaves out the hyperfine field of that order, which would split it.", "The remaining notes are on the crystal's structure and ground state.", "r²SCAN puts the magnetic metals Cr, Fe and Co too low in energy beside many of their compounds, so one that has been made can seem unstable, most of all where that element is among its competing phases.", "r²SCAN can give a metal moments that are too large, or that the real one lacks, and can choose the wrong order."], "caution": "Some of these results are doubtful; see the notes after them.", "values": {"sites": {"Fe": {"Vzz_1e21_V_per_m2": 1.25, "asymmetry": 0.0}, "Ni1": {"Vzz_1e21_V_per_m2": 2.14, "asymmetry": 0.0, "isotope": "61Ni", "quadrupole_coupling_size_MHz": 8.39, "highest_NQR_line_MHz": 4.2}, "Ni2": {"Vzz_1e21_V_per_m2": -2.19, "asymmetry": 0.0, "isotope": "61Ni", "quadrupole_coupling_size_MHz": 8.58, "highest_NQR_line_MHz": 4.29}, "Ni3": {"Vzz_1e21_V_per_m2": 1.83, "asymmetry": 0.0, "isotope": "61Ni", "quadrupole_coupling_size_MHz": 7.16, "highest_NQR_line_MHz": 3.58}, "Zn1": {"Vzz_1e21_V_per_m2": -1.05, "asymmetry": 0.0, "Vzz_axis": "along c", "isotope": "67Zn", "quadrupole_coupling_size_MHz": 3.11, "highest_NQR_line_MHz": 0.932}, "Zn2": {"Vzz_1e21_V_per_m2": -1.36, "asymmetry": 0.0, "Vzz_axis": "along c", "isotope": "67Zn", "quadrupole_coupling_size_MHz": 4.01, "highest_NQR_line_MHz": 1.2}}}, "structure": {"cell": {"a": 2.68, "c": 16.084}, "sites": [["Fe", "1a", 0, 0, 0], ["Ni", "1d", 0.5, 0.5, 0.5], ["Ni", "2h", 0.5, 0.5, 0.0971], ["Ni", "2h", 0.5, 0.5, 0.3001], ["Zn", "2g", 0, 0, 0.2003], ["Zn", "2g", 0, 0, 0.4002]], "relaxed_in": "r²SCAN", "starting_structure": "a calculated one from the Alexandria database"}, "ground_state": {"method": "r²SCAN", "program": "our DFT code", "energy_above_hull_meV_per_atom": 14, "magnetic_order": "ferromagnetic", "kind_of_order_is_decided_in_this_method": false}, "notes_on_the_results": {"notes": ["The gradient at Ni1, Ni2 and Ni3 is less sure than the known error says. In our repeats of gradients over 0.3 × 10²¹ V/m² that passed our other checks, our DFT code's and VASP's sizes differed by over a quarter at 17 of 48 sites of Ni and 12 of 44 of Ir, against 4% of all others.", "At Fe, Ni1, Ni2 and Ni3, a coarser mesh of k-points may change the gradient by up to a quarter, or by 0.04 × 10²¹ V/m² where it is small.", "The remaining notes are on the crystal's structure and ground state.", "The magnetic order is undecided, since the lowest states are too close to rank with confidence."]}, "run_times": {"this_property": ["Our DFT code, r²SCAN single point with electric field gradients, 2 runs (10 atoms, spin-polarised): 52 s (1,734 k-points) and 81 s (3,456 k-points) on 16 vCPUs (AMD EPYC)."]}}